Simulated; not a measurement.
{"series": "A metal's adatom takes a ligand from the terrace and desorbs (the metal and its face: Pt on Pt(111); the element that it takes: Cl; its other ligands, which are O atoms: 0; the atoms of that element on the cell's terrace: 4)", "what_changes": "the atoms of that element that it already has", "about": "These values are gathered from the members' own records, and the series may have further members that aren't given here. A pair of members is compared in the methods that have both. The methods disagree on it if two put it in opposite orders, each by more than any stated margin, and it's otherwise too close to tell if one is within that margin. Signs are counted likewise. A percentage is null where the mean size is within the margin. Agreement between methods doesn't show that they're right.", "quantities": [{"quantity": "the barrier to the ligand's uptake, from the lowest earlier minimum, in eV", "methods_and_checks": ["Plane-wave PAW DFT on slabs in the DFT code, with no zero-point terms. A learned potential proposed the structures, r²SCAN+rVV10 converged them, and any other method is a single point on those. This sort of step hasn't been checked against measurements. In a related check of 14 measured bonds of H, O, Cl and I atoms to metals, r²SCAN+rVV10 overbound by a mean 12% (28% in the four with a halogen), where RPBE erred by 5%. RPBE has no dispersion term, so can put a state that dispersion binds, as it does a large adsorbed molecule, far too high. The methods' agreement is therefore also counted without it. Each member's path starts from just one arrangement. So a difference of several tenths of an eV, or as much as a barrier itself, may only reflect the side from which the ligand comes, or a missed path."], "members": [{"member": "1", "note": "Its own record lists a doubt. It counts from a form of the surface 0.14 eV below the prepared one. The barrier's saddle is that of the approach across the terrace, with the new bond's atoms still 4.0 Å apart. Its path ends 0.37 eV above the lowest adsorbed product found.", "r²SCAN+rVV10": 0.11, "rev-vdW-DF2": 0.1, "RPBE": 0.1}, {"member": "2", "note": "Its own record lists a doubt. Its saddle is very loose, or another motion's. Its path ends 0.34 eV above the lowest adsorbed product found.", "r²SCAN+rVV10": 0.44, "rev-vdW-DF2": 0.37, "RPBE": 0.39}, {"member": "3", "note": "Its own record lists a doubt. Its path ends 0.19 eV above the lowest adsorbed product found.", "r²SCAN+rVV10": 0.42, "rev-vdW-DF2": 0.38, "RPBE": 0.53}], "agreement": {"margin": 0.03, "all methods but RPBE": {"on_each_member's_sign": {"agree": 3, "disagree": 0}, "on_each_pair's_order": {"agree": 2, "disagree": 0, "too_close_to_tell": 1}}, "all methods": {"on_each_member's_sign": {"agree": 3, "disagree": 0}, "on_each_pair's_order": {"agree": 2, "disagree": 0, "too_close_to_tell": 1}}, "rev-vdW-DF2 against r²SCAN+rVV10": {"on_each_member's_sign": {"agree": 3, "disagree": 0}, "on_each_pair's_order": {"agree": 2, "disagree": 0, "too_close_to_tell": 1}, "mean_difference": -0.04, "mean_absolute_difference_as_percent_of_the_mean_size": 12.4, "mean_absolute_difference_in_changes_between_members_as_percent_of_their_mean_size": 18.2}, "RPBE against r²SCAN+rVV10": {"on_each_member's_sign": {"agree": 3, "disagree": 0}, "on_each_pair's_order": {"agree": 2, "disagree": 0, "too_close_to_tell": 1}, "mean_difference": 0.0167, "mean_absolute_difference_as_percent_of_the_mean_size": 17.5, "mean_absolute_difference_in_changes_between_members_as_percent_of_their_mean_size": 48.5}}}, {"quantity": "the reaction energy of the ligand's uptake, to the lowest adsorbed product found, in eV", "methods_and_checks": ["Plane-wave PAW DFT on slabs in the DFT code, with no zero-point terms. A learned potential proposed the structures, r²SCAN+rVV10 converged them, and any other method is a single point on those. This sort of step hasn't been checked against measurements. In a related check of 14 measured bonds of H, O, Cl and I atoms to metals, r²SCAN+rVV10 overbound by a mean 12% (28% in the four with a halogen), where RPBE erred by 5%. RPBE has no dispersion term, so can put a state that dispersion binds, as it does a large adsorbed molecule, far too high. The methods' agreement is therefore also counted without it."], "members": [{"member": "1", "note": "Its own record lists a doubt. It counts from a form of the surface 0.14 eV below the prepared one.", "r²SCAN+rVV10": -0.39, "rev-vdW-DF2": -0.34, "RPBE": -0.12}, {"member": "2", "note": "Its own record lists a doubt.", "r²SCAN+rVV10": -0.15, "RPBE": -0.53}, {"member": "3", "note": "Its own record lists a doubt. r²SCAN+rVV10 chose that product, and in RPBE the path's end is lower.", "r²SCAN+rVV10": -0.14, "rev-vdW-DF2": -0.12}]}, {"quantity": "the desorption energy of the lowest adsorbed product found, in eV", "methods_and_checks": ["Plane-wave PAW DFT on slabs in the DFT code, with no zero-point terms. A learned potential proposed the structures, r²SCAN+rVV10 converged them, and any other method is a single point on those. This sort of step hasn't been checked against measurements. In a related check of 14 measured bonds of H, O, Cl and I atoms to metals, r²SCAN+rVV10 overbound by a mean 12% (28% in the four with a halogen), where RPBE erred by 5%. RPBE has no dispersion term, so can put a state that dispersion binds, as it does a large adsorbed molecule, far too high. The methods' agreement is therefore also counted without it."], "members": [{"member": "1", "note": "Its own record lists a doubt.", "r²SCAN+rVV10": 3.57, "rev-vdW-DF2": 3.25, "RPBE": 1.78}, {"member": "2", "note": "Its own record lists a doubt.", "r²SCAN+rVV10": 4.28, "rev-vdW-DF2": 3.79, "RPBE": 2.23}, {"member": "3", "note": "Its own record lists a doubt. r²SCAN+rVV10 chose that product, and in RPBE the path's end is lower.", "r²SCAN+rVV10": 4.83, "rev-vdW-DF2": 4.19, "RPBE": 1.98}], "agreement": {"margin": 0.03, "all methods but RPBE": {"on_each_member's_sign": {"agree": 3, "disagree": 0}, "on_each_pair's_order": {"agree": 3, "disagree": 0}}, "all methods": {"on_each_member's_sign": {"agree": 3, "disagree": 0}, "on_each_pair's_order": {"agree": 2, "disagree": 1}}, "rev-vdW-DF2 against r²SCAN+rVV10": {"on_each_member's_sign": {"agree": 3, "disagree": 0}, "on_each_pair's_order": {"agree": 3, "disagree": 0}, "mean_difference": -0.483, "mean_absolute_difference_as_percent_of_the_mean_size": 11.4, "mean_absolute_difference_in_changes_between_members_as_percent_of_their_mean_size": 25.4}, "RPBE against r²SCAN+rVV10": {"on_each_member's_sign": {"agree": 3, "disagree": 0}, "on_each_pair's_order": {"agree": 2, "disagree": 1}, "mean_difference": -2.23, "mean_absolute_difference_as_percent_of_the_mean_size": 52.8, "mean_absolute_difference_in_changes_between_members_as_percent_of_their_mean_size": 84.1}}}, {"quantity": "the reaction energy, to the product in the gas, in eV", "methods_and_checks": ["Plane-wave PAW DFT on slabs in the DFT code, with no zero-point terms. A learned potential proposed the structures, r²SCAN+rVV10 converged them, and any other method is a single point on those. This sort of step hasn't been checked against measurements. In a related check of 14 measured bonds of H, O, Cl and I atoms to metals, r²SCAN+rVV10 overbound by a mean 12% (28% in the four with a halogen), where RPBE erred by 5%. RPBE has no dispersion term, so can put a state that dispersion binds, as it does a large adsorbed molecule, far too high. The methods' agreement is therefore also counted without it."], "members": [{"member": "1", "note": "Its own record lists a doubt. It counts from a form of the surface 0.14 eV below the prepared one.", "r²SCAN+rVV10": 3.19, "rev-vdW-DF2": 2.92, "RPBE": 1.66}, {"member": "2", "note": "Its own record lists a doubt.", "r²SCAN+rVV10": 4.13, "rev-vdW-DF2": 3.58, "RPBE": 1.7}, {"member": "3", "note": "Its own record lists a doubt. ", "r²SCAN+rVV10": 4.69, "rev-vdW-DF2": 4.08, "RPBE": 2.19}], "agreement": {"margin": 0.03, "all methods but RPBE": {"on_each_member's_sign": {"agree": 3, "disagree": 0}, "on_each_pair's_order": {"agree": 3, "disagree": 0}}, "all methods": {"on_each_member's_sign": {"agree": 3, "disagree": 0}, "on_each_pair's_order": {"agree": 3, "disagree": 0}}, "rev-vdW-DF2 against r²SCAN+rVV10": {"on_each_member's_sign": {"agree": 3, "disagree": 0}, "on_each_pair's_order": {"agree": 3, "disagree": 0}, "mean_difference": -0.477, "mean_absolute_difference_as_percent_of_the_mean_size": 11.9, "mean_absolute_difference_in_changes_between_members_as_percent_of_their_mean_size": 22.7}, "RPBE against r²SCAN+rVV10": {"on_each_member's_sign": {"agree": 3, "disagree": 0}, "on_each_pair's_order": {"agree": 3, "disagree": 0}, "mean_difference": -2.15, "mean_absolute_difference_as_percent_of_the_mean_size": 53.8, "mean_absolute_difference_in_changes_between_members_as_percent_of_their_mean_size": 64.7}}}]}